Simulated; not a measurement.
{"formula": "SrAlRuO6", "space_group": "P312", "property": "phonon spectrum", "method": {"name": "harmonic phonons by finite displacements in r²SCAN", "program": "The DFT code for the forces and phonopy 4.13 for the dynamical matrices, with our own scripts for the force constants, their interpolation and the sums", "known_error": "In our tests of r²SCAN on magnetic insulators, mostly with a U, the highest optical frequency at Γ, without any longitudinal shift, was typically 1% from the measured one and at worst 35% (17 crystals), and the entropy, which lacks the spins' part, up to 22% too low (4). Those tests had phonopy's usual interpolation, and not this one, which hasn't been tested against measurement. It's least sure for the softest sound waves, which it can make too stiff or too soft, and so for the displacements, above all in layers, chains or molecules."}, "notes": ["The force constants are from frozen waves at 4 distinct wavevectors, on a superlattice that is at least 10 Å across. The softest waves were calculated again with more k-points.", "The sums over the modes are given whether or not the crystal survives to each temperature, and leave out anharmonicity, thermal expansion and the spins' part.", "An instability between the calculated wavevectors could be missed, as could a weak one to a uniform strain.", "The Debye temperature is that of a Debye spectrum with the same mean frequency, and can lie far from the usual one, which rests on the sound waves.", "The remaining notes are on the crystal's structure and ground state.", "r²SCAN can choose the wrong magnetic order, or give one to a crystal that really has none."], "caution": "Some of these results are doubtful; see the notes after them.", "structure": {"cell": {"a": 5.021, "c": 5.351}, "sites": [["Sr", "1a", 0, 0, 0], ["Al", "1d", "1/3", "2/3", 0.5], ["Ru", "1f", "2/3", "1/3", 0.5], ["O", "6l", -0.001, 0.3904, 0.6988]], "relaxed_in": "r²SCAN", "starting_structure": "a calculated one from the Alexandria database"}, "values": {"has_imaginary_modes": false, "highest_frequency_cm-1": 747, "optical_frequencies_at_gamma_cm-1": [116, 116, 126, 201, 201, 201, 233, 255, 310, 310, 382, 382, 441, 441, 513, 513, 571, 571, 571, 638, 675, 676, 676, 746], "frequencies_at_zone_boundary_cm-1": {"L": [21, 73, 100, 122, 133, 165, 173, 204, 211, 256, 261, 302, 306, 363, 409, 461, 488, 523, 540, 566, 604, 605, 630, 643, 688, 692, 708], "M": [46, 75, 89, 118, 131, 164, 191, 205, 210, 259, 266, 298, 318, 358, 397, 461, 482, 523, 551, 558, 576, 606, 623, 633, 682, 700, 736], "A": [70, 70, 99, 99, 103, 143, 179, 179, 210, 227, 261, 316, 316, 388, 388, 441, 441, 527, 527, 570, 570, 578, 631, 667, 667, 715, 746]}, "dispersion_cm-1": {"(ζ, 0, 0)": {"ζ = 0": [0, 0, 0, 116, 116, 126, 201, 201, 201, 233, 255, 310, 310, 382, 382, 441, 441, 513, 513, 571, 571, 571, 638, 675, 676, 676, 746], "ζ = 1/4*": [35, 73, 96, 99, 126, 139, 185, 196, 209, 252, 254, 312, 322, 367, 386, 453, 458, 528, 539, 554, 575, 583, 637, 652, 679, 685, 743], "ζ = 1/2": [46, 75, 89, 118, 131, 164, 191, 205, 210, 259, 266, 298, 318, 358, 397, 461, 482, 523, 551, 558, 576, 606, 623, 633, 682, 700, 736]}, "(ζ, ζ, 0)": {"ζ = 0": [0, 0, 0, 116, 116, 126, 201, 201, 201, 233, 255, 310, 310, 382, 382, 441, 441, 513, 513, 571, 571, 571, 638, 675, 676, 676, 746], "ζ = 1/3*": [70, 82, 117, 131, 136, 142, 198, 202, 208, 252, 264, 290, 339, 368, 386, 473, 476, 526, 542, 560, 593, 594, 613, 631, 692, 707, 725], "ζ = 1/2": [46, 75, 89, 118, 131, 164, 191, 205, 210, 259, 266, 298, 318, 358, 397, 461, 482, 523, 551, 558, 576, 606, 623, 633, 682, 700, 736]}, "(0, 0, ζ)": {"ζ = 0": [0, 0, 0, 116, 116, 126, 201, 201, 201, 233, 255, 310, 310, 382, 382, 441, 441, 513, 513, 571, 571, 571, 638, 675, 676, 676, 746], "ζ = 1/4*": [44, 45, 73, 109, 113, 136, 187, 194, 214, 222, 259, 313, 313, 384, 387, 441, 442, 517, 523, 569, 572, 575, 632, 672, 672, 696, 747], "ζ = 1/2": [70, 70, 99, 99, 103, 143, 179, 179, 210, 227, 261, 316, 316, 388, 388, 441, 441, 527, 527, 570, 570, 578, 631, 667, 667, 715, 746]}}, "density_of_states": {"bin_width_cm-1": 40, "percent_of_modes": [0, 6, 8, 5, 9, 5, 7, 4, 3, 7, 1, 7, 1, 9, 7, 7, 4, 7, 3]}, "mean_frequency_cm-1": 379, "mean_frequency_by_element_cm-1": {"Sr": 113, "Al": 392, "Ru": 265, "O": 440}, "debye_temperature_of_the_mean_frequency_K": 726, "widest_gap_cm-1": 32, "branch_groups": [{"branches": 11, "range_cm-1": [0, 275], "kinetic_energy_percent": {"O": 48, "Sr": 27, "Ru": 18}}, {"branches": 2, "range_cm-1": [282, 340], "kinetic_energy_percent": {"O": 77, "Ru": 14}}, {"branches": 2, "range_cm-1": [358, 409], "kinetic_energy_percent": {"O": 55, "Al": 35}}, {"branches": 2, "range_cm-1": [441, 488], "kinetic_energy_percent": {"O": 78, "Al": 19}}, {"branches": 10, "range_cm-1": [513, 747], "kinetic_energy_percent": {"O": 86}}], "zero_point_energy_meV_per_atom": 70.4, "vibrational_free_energy_meV_per_atom": {"50 K": 70, "100 K": 68, "200 K": 59, "298 K": 43, "600 K": -43, "1000 K": -211}, "vibrational_entropy_J_per_K_mol_atoms": {"50 K": 1.7, "100 K": 5.3, "200 K": 12.8, "298 K": 19.3, "600 K": 34.0, "1000 K": 46.1}, "isochoric_heat_capacity_J_per_K_mol_atoms": {"50 K": 3.3, "100 K": 7.6, "200 K": 14.3, "298 K": 18.4, "600 K": 22.9, "1000 K": 24.2}, "isochoric_specific_heat_at_298_K_J_per_g_K": 0.532, "mean_on_site_force_constant_N_per_m": {"Sr": 79, "Al": 290, "Ru": 653, "O": 219}, "rms_displacement_along_one_axis_at_298_K_Å": {"Sr": 0.102, "Al": 0.084, "Ru": 0.076, "O": 0.1}, "rms_displacement_along_one_axis_at_0_K_Å": {"Sr": 0.045, "Al": 0.048, "Ru": 0.034, "O": 0.059}, "rms_displacement_by_axis_at_298_K_Å": {"Sr": {"c": 0.081, "perpendicular to c": 0.112}, "Al": {"c": 0.097, "perpendicular to c": 0.077}, "Ru": {"c": 0.087, "perpendicular to c": 0.07}, "O": {"c": 0.102, "perpendicular to c": 0.099}}}, "ground_state": {"method": "r²SCAN", "program": "dft", "energy_above_hull_meV_per_atom": 114, "magnetic_order": "antiferromagnetic"}, "notes_on_the_results": {"notes": ["For the interpolation, each force constant is shared among its pair's periodic images, with weights that fall as the seventh power of their distance, and the shares are then adjusted to meet Born and Huang's conditions of rotational invariance and zero stress. That leaves the modes at the superlattice's own wavevectors as they were calculated.", "With so small a gap the electrons are smeared by 0.15 eV, as a metal's are, which can put some of them across it.", "The band gap in r²SCAN is too small for Born charges, so the LO–TO splitting is left out near Γ, and the top of each band of modes may be too low. So may the highest frequency, and any gap between the bands may be too wide or not be real.", "The zone's boundary is listed only where a wave doubles the cell. The softest mode there has 45% of its kinetic energy on Sr, 28% on O and 21% on Ru, and moves the atoms mostly perpendicular to c.", "The forces are those of its calculated antiferromagnetic order at 0 K.", "The dispersion's lines are in the reciprocal axes of the conventional cell, and run from Γ up to the wave that doubles the primitive cell. A point with * is interpolated, which is least sure for the lowest branches, and can make a real mode imaginary, or an imaginary one real. Without the LO–TO splitting, its longitudinal modes may be too low at ζ = 0, and any interpolated point is less sure.", "The remaining notes are on the crystal's structure and ground state.", "Without a U, the gap in r²SCAN of a compound with moments on an open d shell can be several times too narrow.", "The ground state leaves out spin–orbit coupling, which is strong on Ru, and can change or remove the moments, and with them the order and any gap."]}, "run_times": {"this_property": ["r²SCAN single point, 77 runs (spin-polarised): from 14 s (18 atoms, 324 k-points) to 7.2 min (36 atoms, 384 k-points) on 16 vCPUs, summing to 3.0 h.", "phonopy, phonon spectrum and thermal properties from given force constants (9 atoms): 2 s on 4 vCPUs (AMD EPYC).", "phonopy, phonon spectrum and thermal properties from given force constants (9 atoms): 2 s on 1 vCPU (Intel Xeon).", "phonopy, phonon density of states from given force constants (9 atoms): 1 s on 1 vCPU (Intel Xeon).", "phonopy, phonon dispersion from given force constants (9 atoms): 1 s on 1 vCPU (Intel Xeon).", "Together these used 48 vCPU-hours."]}}